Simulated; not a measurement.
{"formula": "Ca2Ag4Zn5", "space_group": "Fmmm", "property": "relaxed structure and formation energy", "method": {"name": "r²SCAN", "program": "dft", "known_error": "On alloys and other crystals with few anions or none in our tests, it missed measured formation enthalpies by 0.05 eV per atom and volumes by 1.5% on average. Its competing phases and elements may have used any of our builds. Put on one zero, their energies agreed within 0.13 meV per atom in nine of ten, but about one magnetic run in fifty ended in another state."}, "notes": ["A learned potential took the relaxation's first steps, and DFT finished it. No distortion of lower symmetry was looked for, except any that an order of spins or orbitals brings, so the crystal may be unstable against one.", "The hull is built from a list of measured and predicted phases of these elements, in the same method. Most of those were relaxed by a learned potential and then loosely by DFT, which in a few left the potential's cell as it was.", "In our tests the cohesive energies of 22 transition metals missed by 0.4 eV per atom on average, and a compound carries its elements' errors in proportion.", "The states at the Fermi level are averaged over about 0.1 eV.", "A label such as Zn1 counts that element's sites, in the structure's order.", "The formation energy is relative to fcc Ca, fcc Ag and hcp Zn.", "Our list of phases has no other structure of this formula, so none was compared."], "structure": {"cell": {"a": 5.395, "b": 9.217, "c": 17.261}, "sites": [["Ca", "8i", 0, 0, 0.3655], ["Ag", "16m", 0, 0.1625, 0.128], ["Zn", "4a", 0, 0, 0], ["Zn", "8e", 0.25, 0.25, 0], ["Zn", "8f", 0.25, 0.25, 0.25]], "relaxed_in": "r²SCAN", "before_relaxation": {"source": "a calculated one from the Alexandria database", "space_group": "Fmmm", "cell": {"a": 5.452, "b": 9.257, "c": 17.639}, "sites": [["Ca", "8i", 0, 0, 0.3651], ["Ag", "16m", 0, 0.1624, 0.1282], ["Zn", "4a", 0, 0, 0], ["Zn", "8e", 0.25, 0.25, 0], ["Zn", "8f", 0.25, 0.25, 0.25]]}}, "values": {"formation_energy_eV_per_atom": -0.206, "energy_above_hull_meV_per_atom": 36, "cohesive_energy_eV_per_atom": 2.3, "band_gap_eV": 0.0, "states_at_fermi_level_per_eV_per_atom": 0.44, "unenhanced_sommerfeld_coefficient_mJ_per_K2_per_mol_of_atoms": 1.04, "density_g_per_cm3": 6.49, "volume_Å3_per_atom": 19.51, "magnetic_order": "none", "dimensions_of_bonding": 3, "is_polar": false, "nearest_neighbours_Å": {"Ag–Zn": 2.63, "Zn–Zn": 2.67, "Ca–Ag": 3.09}, "neighbours": {"Ca": "6 Ag (4 at 3.09 and 2 at 3.11 Å) and 10 Zn (4 at 3.33, 4 at 3.54 and 2 at 3.56 Å)", "Ag": "5 Zn (2 at 2.63, 1 at 2.67 and 2 at 2.71 Å), 3 Ag (1 at 3.00 and 2 at 3.14 Å) and 3 Ca (2 at 3.09 and 1 at 3.11 Å)", "Zn1": "4 Ag at 2.67 Å, 4 Zn at 2.67 Å and 4 Ca at 3.56 Å [distorted icosahedron]", "Zn2": "4 Zn (2 at 2.67 and 2 at 2.70 Å), 4 Ag at 2.71 Å and 4 Ca at 3.54 Å [distorted icosahedron]", "Zn3": "4 Ag at 2.63 Å, 2 Zn at 2.70 Å and 4 Ca at 3.33 Å"}, "lowest_mixture_of_other_formulas": [{"formula": "CaAg2Zn3", "space_group": "P6/mmm", "share_of_atoms": 0.909, "formation_energy_eV_per_atom": -0.238, "structure_is_from": "Alexandria"}, {"formula": "CaAg2", "space_group": "Imma", "share_of_atoms": 0.091, "formation_energy_eV_per_atom": -0.28, "structure_is_from": "the Materials Project"}], "energy_above_that_mixture_meV_per_atom": 36}, "notes_on_the_results": {"notes": ["No lower state came from starting with parallel spins."]}, "run_times": {"relaxation_and_ground_state": ["The learned potential PET-MAD, first guess at the structure, which DFT may not use (11 atoms): 16 s on 4 vCPUs (AMD EPYC).", "r²SCAN single point, 5 runs (11 atoms): from 15 s (189 k-points, light settings) to 23 s (405 k-points) on 4 vCPUs (AMD EPYC), summing to 92 s.", "r²SCAN relaxation (11 atoms, 192 k-points, 5 steps): 12 s on 16 vCPUs (AMD EPYC).", "r²SCAN single point with band energies (11 atoms, 240 k-points, bands at 200 k-points): 19 s on 16 vCPUs (AMD EPYC).", "Together these used 15 vCPU-minutes."]}}